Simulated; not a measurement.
{"formula": "CaAu10Sn", "space_group": "Pmmm", "property": "Mössbauer parameters", "of": {"nucleus": "119Sn"}, "method": {"name": "r²SCAN", "program": "dft", "known_error": "In our tests its isomer shifts missed 27 measured ones by 0.12 mm/s on average, and its splittings were typically a quarter off, and too large for tin(II)."}, "notes": ["The parameters are for atoms at rest. Velocities are for the γ ray of 23.87 keV. The splitting has the sign of eQVzz, for the excited level's tabulated quadrupole moment Q of −132 mb (Stone, IAEA, INDC(NDS)-0833, 2021).", "The isomer shift is against CaSnO₃ or SnO₂, from the density at the nucleus by a straight line that is fitted to the measured shifts of 27 sites. How well it ranks similar crystals hasn't been tested.", "Spin–orbit coupling is left out, which can move the gradients at and beside Au and Sn. In our tests it moved some heavy elements' by next to nothing, and Bi's in Bi₂Se₃ by over half."], "values": {"sites": {"Sn": {"isomer_shift_mm_per_s": 3.3, "quadrupole_splitting_mm_per_s": -0.67, "Vzz_1e21_V_per_m2": 8.01, "asymmetry": 0.25, "Vzz_axis": "along a"}}}, "structure": {"cell": {"a": 4.656, "b": 5.589, "c": 9.522}, "sites": [["Ca", "1a", 0, 0, 0], ["Au", "1d", 0.5, 0, 0.5], ["Au", "1f", 0.5, 0.5, 0], ["Au", "2q", 0, 0, 0.3358], ["Au", "2r", 0, 0.5, 0.1735], ["Au", "4v", 0.5, 0.2453, 0.2444], ["Sn", "1g", 0, 0.5, 0.5]], "relaxed_in": "r²SCAN", "starting_structure": "a calculated one from the Alexandria database"}, "ground_state": {"method": "r²SCAN", "program": "dft", "energy_above_hull_meV_per_atom": 76, "magnetic_order": "none"}, "notes_on_the_results": {"notes": ["By Löwdin's projections, Sn's valence shell holds 1.93 s and 2.47 p electrons, of which the p orbital along the axis of Vzz holds 0.76 electrons, and the two across it 0.86 each on average. These counts move charge from anions to cations, so they compare only between sites with like neighbours, and to about 0.03 electron. In our tests an imbalance of under 0.2 electron followed the gradient poorly. In a few test crystals an s electron was worth about +3.6 mm/s of shift, and a p electron −0.4."]}, "run_times": {"this_property": ["r²SCAN single point with electric field gradients, 2 runs (12 atoms): 16 s (378 k-points) and 22 s (792 k-points) on 16 vCPUs (Intel Xeon).", "r²SCAN single point (12 atoms, 378 k-points): 32 s on 16 vCPUs (Intel Xeon).", "Together these used 19 vCPU-minutes."]}}